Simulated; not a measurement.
{"title": "Electromigration: the electrons' wind on Si as it jumps into a vacancy of HfSi2", "method": "Plane-wave PAW DFT, at 570 eV with a Fermi–Dirac smearing of 0.1 eV and no spin–orbit coupling, in a cell of 120 sites at the cold lattice. r²SCAN relaxed this named jump's ends, from shaken starts, and its path, by a nudged elastic band of five images that also tried three routes to the side, and searched its start and top for lower electronic states. Other routes through the crystal weren't searched here. On a spline through that band, and with no further relaxation, 13 images gave self-consistent Hamiltonians on 4×4×4 k-points, which the program projected on s, p and d orbitals on 2×2×2. The highest energy is that of a parabola through the top three. The wind is from our own script, and not from that program. It sets each Hamiltonian into the infinite crystal, solves for the scattered waves at the Fermi level (broadened by 0.06 eV) to all orders, fills them as a current would with one relaxation time for all, and sums their work on the atom and its yielding neighbours. Between images it interpolates the Hamiltonians by a cubic, and takes more points of that wherever the force peaks. PBEsol, RPBE and LAK take the same path, scaled to each one's own volume of the crystal, and start from the same spin state. This is a jump in the bulk, whereas atoms in a thin line mostly move along its boundaries and faces. LAK's energies aren't given.", "our tests": "From cells of 64 sites to ones of 108 or 125, r²SCAN's K changed by 1 to 11% for the own atoms of Al, Cu and Mo, by 9 µΩ·cm (over half of a value near zero) for Rh's, and by 40% for Ni in NiAl. From about 100 sites to twice as many, it changed by 7% for that jump and by 4% for one of Al in CuAl2. Twice as many images changed it by 2% or less for Mn in Cu and Nb in Al3Nb, by 3 and 12 µΩ·cm (17% and nearly all, of values near zero) for Ir in IrAl and Rh in RhSi, and by 6 to 48% for Co in Cu, Rh, Ir, W and Co2Si, whose electronic state seems to switch on the way. A band of 11 images changed it by at most 5% in five crooked jumps, and twice the broadening raised Mo's by 11%. On unrelaxed jumps in PBEsol, a rough second route through the program's own linear response gave the force at the top within about 15% in Cu and Al and 35% in Mo. The single relaxation time is untested, and matters most where electrons and holes nearly cancel.", "lab check": "This method missed its lab check. Against 14 firmly measured effective charges times resistivities, nearly all in noble or simple metals, the main method had the wrong sign in 1 (sodium, whose cold cell distorted), and erred by a factor of 1.7 on average, with a wrong sign counted as tenfold. Against 14 less certain ones it had the wrong sign in 4, and the factor was 3.3. In transition metals its sign was wrong in 3 of 4. Most measurements include the direct force, and laboratories differ severalfold. We found none for Ru, Mo, Rh, Ir, W or a compound.", "host": {"formula": "HfSi2", "structure": "C49", "space group": "Cmcm (63)", "a, b and c in r²SCAN, Å": [3.657, 14.595, 3.641]}, "jump": {"sites": "from the Si site 4c (number 1) to the Si site 4c (number 2)", "length, Å": 3.41, "in units of a, b and c": [-0.5, 0.2, 0.0], "its path, in r²SCAN": "With its copies this jump leads only along chains. By itself it then carries matter only that way, so K along the jump needn't be that of the drift. The path bends 0.7 Å off the straight line."}, "result": {"about": "K is the current's work over the whole jump, divided by the jump's length, the charge e and the current density. It's negative where the atom is pushed along the electrons' flow, towards the anode, and K over the metal's resistivity is the wind's part of this jump's effective charge Z*. The field's direct force isn't in it. An element's measured Z* combines all the jumps that carry it through the crystal, and a solute's also has the flow of vacancies around it.", "the wind's coefficient K, in µΩ·cm, for a current along the jump": {"r²SCAN": -46, "PBEsol": -52, "RPBE": -58, "LAK": -50}, "K with the Fermi level 0.05 eV lower and higher, in r²SCAN": [-41, -53], "direction": "As calculated, with the current along the jump, the wind pushes it along the electrons' flow in each method, and their range is 23% of their mean. K's real sign may be the opposite, since this method often had the wrong sign against the few, uncertain measurements in transition metals.", "K for other currents, over the jump's length in their direction, in r²SCAN": {"along a": -135, "along b": -10}, "the size of its mean force at 10 MA/cm², in r²SCAN, eV/µm": 0.046, "the highest energy over the start, with no current, eV": {"r²SCAN": 1.76, "PBEsol": 1.74, "RPBE": 1.63}, "rates": {"about": "The common logarithm of (kT/h) exp(−E/kT), per second, for this jump once the vacancy is there, with the highest energy as E. The prefactor is assumed, so it may be a power of ten or two off. In our tests, larger cells changed such barriers by up to 7%, or by up to about 2.5 powers of ten at 105 °C.", "105 °C": {"r²SCAN": -10.6, "PBEsol": -10.3, "RPBE": -8.8}, "400 °C": {"r²SCAN": -0.0, "PBEsol": 0.1, "RPBE": 0.9}}, "the highest energy over the end, for the jump back, eV": {"r²SCAN": 1.07, "PBEsol": 1.14, "RPBE": 1.0}}, "along the path, in r²SCAN": {"the atom's progress along the jump at each image, Å": [0.05, 0.28, 0.53, 0.81, 1.09, 1.38, 1.68, 1.99, 2.27, 2.54, 2.79, 3.04, 3.28], "energy at each image, eV": [0.0, 0.2, 0.7, 1.3, 1.69, 1.75, 1.62, 1.49, 1.35, 1.17, 0.98, 0.79, 0.69], "K in each stretch between images, µΩ·cm": [-6, -4, -9, -44, -91, -105, -89, -51, -18, -30, -53, -60], "its nearest atoms in r²SCAN, Å": {"at the start": ["2 Si at 2.56", "2 Si at 2.59", "2 Hf at 2.78", "1 Hf at 2.80", "1 Hf at 2.84"], "at the top": ["2 Si at 2.28", "1 Hf at 2.63", "1 Hf at 2.64", "1 Si at 2.64"]}, "the whole defect's resistivity, µΩ·cm per at.%": {"by our script, with Ziman's formula, along the jump": {"at the start": 47.7, "at the middle image": 73.2}, "at the start, as a mean over directions": {"by that formula": 37.1, "by the program's own solver, in r²SCAN": 33.0}}}, "series": ["The electrons' wind on the host atoms in conductors for wiring"], "structures, in r²SCAN": {"crystal": {"primitive vectors, Å": [[0.0, 0.0, -3.6406], [-3.6569, 0.0, 0.0], [-1.8285, 7.2977, 0.0]], "atoms, Å": ["Hf -3.6569 1.5438 -2.7304", "Hf -1.8285 5.7539 -0.9101", "Si -1.8285 3.645 -2.7304", "Si -3.6569 3.6527 -0.9101", "Si -1.8285 0.7756 -0.9101", "Si -3.6569 6.5221 -2.7304"], "supercell, in primitive vectors": [[2, -3, 1], [-2, -3, 1], [-2, -2, -1]]}, "the jump's two sites, Å": [[-1.8285, 3.645, -2.7304], [-3.6569, 6.5221, -2.7304]], "the atom and its nearest at the start, from its first site": ["Si -0.025 0.045 0.001", "Si -1.829 0.037 -1.813", "Si -1.83 0.039 1.814", "Si 1.821 0.015 1.82", "Si 1.822 0.016 -1.822", "Hf 0.017 2.118 -1.851", "Hf 0.017 2.118 1.853", "Hf -1.829 -2.093 -0.001", "Hf 1.833 -2.1 -0.001", "Si 1.787 2.889 0", "Si 0 -2.861 1.818", "Si 0.001 -2.86 -1.819", "Si -3.631 0.046 0", "Si 0 0.003 3.636", "Si -0.001 0.003 -3.635", "Si 3.659 -0.002 0.001", "Si 0 -4.417 0"], "the atom and its nearest at the top, from its first site": ["Si -1.205 0.757 -0.001", "Si -1.855 -0.045 -2.038", "Si -1.856 -0.042 2.038", "Hf 0.01 2.134 -1.889", "Si -3.735 0.017 0.001", "Hf 0.01 2.133 1.891", "Hf -1.877 -2.055 -0.001", "Hf -3.649 2.093 -1.841", "Hf -3.65 2.094 1.843", "Si 1.802 0 -1.794", "Si 1.802 0 1.792", "Si 1.77 2.847 0", "Si -1.825 4.163 1.642", "Si -1.825 4.166 -1.644", "Si 0.034 -0.01 -3.655", "Si 0.034 -0.01 3.656", "Si -0.001 -2.783 1.798", "Si 0 -2.785 -1.799", "Hf 1.885 -2.133 0", "Si -1.831 2.924 -3.641", "Si -1.831 2.924 3.643"]}, "run_times": ["r²SCAN relaxation of the perfect crystal (6 atoms): 64 s on 8 vCPUs (AMD EPYC).", "r²SCAN relaxations and nudged elastic band in the DFT code (119 atoms): 4,210 s on 16 vCPUs (AMD EPYC).", "r²SCAN single points along a jump, with their models in local orbitals, in the DFT code (119 atoms): 5,013 s on 32 vCPUs (AMD EPYC).", "PBEsol stresses of the perfect crystal, for its volume, in the DFT code (6 atoms): 99 s on 8 vCPUs (AMD EPYC).", "PBEsol single points along a jump, with their models in local orbitals, in the DFT code (119 atoms): 11,663 s on 32 vCPUs (Intel Xeon).", "RPBE stresses of the perfect crystal, for its volume, in the DFT code (6 atoms): 98 s on 8 vCPUs (AMD EPYC).", "RPBE single points along a jump, with their models in local orbitals, in the DFT code (119 atoms): 4,893 s on 32 vCPUs (Intel Xeon).", "LAK stresses of the perfect crystal, for its volume, in the DFT code (6 atoms): 75 s on 8 vCPUs (AMD EPYC).", "LAK single points along a jump, with their models in local orbitals, in the DFT code (119 atoms): 7,043 s on 32 vCPUs (Intel Xeon).", "r²SCAN residual resistivity in the DFT code (119 atoms): 432 s on 16 vCPUs (AMD EPYC)."]}